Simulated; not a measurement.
{"formula": "Y5Mg2Ni2", "space_group": "Cmce", "property": "Bader charges", "method": {"name": "r²SCAN, with Bader's analysis of the density", "program": "our DFT code", "known_error": "In our tests on over 100 crystals, our DFT code's and VASP's mean charges of an element differed by 0.01 e in the median, and by about 0.3 e at most, in perchlorates, where our DFT code's match a calculation with all the electrons."}, "notes": ["Sites are numbered by element in the order of the structure's list, and are given only where an element's atoms differ by 0.05 e or more.", "A Bader charge is not an oxidation state: in a salt it's usually smaller, and in an alloy it also counts how the atoms share the space.", "Our own script averages the atoms' charges, and gives any maximum of the density on a bond between two like atoms of a non-metal or metalloid to those atoms.", "Electrons between the atoms, as in an electride, count as an atom's unless the density has a maximum there."], "structure": {"cell": {"a": 17.24, "b": 7.427, "c": 7.203}, "sites": [["Y", "4a", 0, 0, 0], ["Y", "16g", 0.1137, 0.1873, 0.321], ["Mg", "8d", 0.2299, 0, 0], ["Ni", "8f", 0, 0.1194, 0.6125]], "relaxed_in": "r²SCAN", "starting_structure": "a calculated one from the Alexandria database"}, "values": {"mean_charges_e": {"Y": 1.15, "Mg": -0.87, "Ni": -2.01}, "charges_of_unlike_sites_e": {"Y1": 1.03, "Y2": 1.18}, "mean_basin_volumes_Å3": {"Y": 21.3, "Mg": 35.3, "Ni": 26.8}}, "ground_state": {"method": "r²SCAN", "program": "our DFT code", "energy_above_hull_meV_per_atom": 94, "magnetic_order": "none"}, "run_times": {"this_property": ["Our DFT code, r²SCAN single point with Bader charges (18 atoms, 200 k-points): 34 s on 16 vCPUs (Intel Xeon)."]}}